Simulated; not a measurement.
{"material": "amorphous Al₂O₃", "defect": "Co in place of Al", "method": "These results are calculated by density functional theory, in the hybrid HSE06 unless a key names another functional. The film is modelled by 6 periodic cells, with no surface, which were chosen from 8 for a low energy and a wide gap. First the learned potential PET-MAD-S 1.6 quenched them from the melt at about 60 K/ps, with springs to keep hot anions from pairing. r²SCAN then aged each by keeping whichever of over 100 local disturbances lowered it, and r²SCAN+rVV10 relaxed it to zero stress. Plain r²SCAN then relaxed its atoms once more. Each site is a random Al atom of a cell. The film only relaxes about the defect, and isn't melted or annealed with it, so an impurity that was there during growth may be bonded otherwise. Our plane-wave PAW DFT code relaxed each charge at fixed volume and spin, first in r²SCAN (500 eV) from distorted starts and from the neighbouring charges' structures, and then in HSE06 (450 eV) from the best of those, at the k-point (¼, ¼, ¼), with Γ too for the band edges. Spin–orbit coupling and zero-point motion are left out. Charged cells have Kumagai and Oba's correction, and vertical levels that of Gake et al., both in our own code, with the film's dielectric constants from perturbation theory in r²SCAN, at Γ in one to three of its cells.", "known_error": "In our tests, mostly on vacancies, H and main-group guests in oxides and nitrides, a site's thermodynamic level in HSE06 moved by 0.05 eV in VASP at the same structures (root mean square), by 0.2 in a cell four times as large, and by 0.2 with 60% more starts, which moved a mean of six sites by 0.1. Most hardly moved, and a few by 1 eV or more. Those starts moved HSE06's vertical levels by 0.4 eV, and formation energies in both HSE06 and r²SCAN by 0.2, apart from two sites in Si₃N₄. Where we compared them, HSE06's gaps of such cells lay from about 1.5 eV under measured ones (SiO₂ and AlN) to about 1 over (Nb₂O₅), so whether a level near an edge is in a real film's gap isn't settled.", "check_against_measurements": "In HSE06, eleven vertical levels in amorphous oxides were 0.9 eV from measured absorption, photoemission and detrapping energies (root mean square), which misses our bar of 0.6, though an absorption also has the attraction that these leave out. The error in a change was 1.2 eV, against 2.1 for predicting none. HSE06's thermodynamic levels in two silicate glasses failed against redox potentials in melts: under 80% of pairs were in order, and changes were worse than predicting none. A melt compensates each charge and these cells don't, and the errors follow the defect's charge, by about 1 eV for each unit.", "definitions": "A level is the Fermi level at which two relaxed charges are equal in energy, whatever barrier lies between them. A vertical level keeps the atoms of its first charge, and has no attraction between electron and hole. Each method's edges are its own highest filled and lowest empty levels of the same cell with nothing added. They can be tail states, and they and the film's own traps can lie on the miscoordinated atoms that a fast quench leaves. U is the level at which a charge gains an electron less that at which it loses one. It is given only at sites where every carrier is on or beside the defect, and the spin on the Co changes in both steps with no bond between anions made or broken, so its mean needn't be the difference of the mean levels. A carrier counts as spread if under about half of it lies in a sphere of 15 atoms' volume. So small a cell can't hold a shallow, hydrogen-like state. A state with no unpaired electron is spin-restricted. Each method has its own state of each charge, which is the lowest that it found, except that one with a spread carrier has to be 0.7 eV lower to count, and one with a carrier trapped elsewhere 0.5 eV. Charges that weren't tried can be lower, as the film itself can trap further carriers. A bond is any contact within 0.45 Å of the covalent radii's sum that no third atom bridges at over 80°. Formation energies have the Fermi level at the method's own valence edge, and exchange atoms with fcc Co and fcc Al. They leave out what the glass itself gained, where undoing the defect shows a gain. If the Co held all the change, its formal valence would be the charge plus 3. An atom's spin or share is that in its Voronoi cell.", "charges_tried": ["+1", "0", "−1", "−2"], "site": "2 of 6", "place_angstrom": [2.23, 0.08, 2.8], "bonds_of_the_Al_that_was_there_in_r2scan": "O at 1.72, O at 1.75, O at 1.79, O at 1.80 Å", "the_host_cells_atoms_by_number_of_bonds_in_r2scan": {"Al": {"4": 15, "5": 23, "6": 6}, "O": {"3": 53, "4": 13}}, "structure_before_relaxing_made_from_the_r2scan_host": {"lattice_angstrom": [[10.613, 0.201, -0.081], [0.205, 10.437, 0.081], [-0.082, 0.079, 10.507]], "positions_angstrom": {"Al1": [0.09, 1.56, 0.84], "Al2": [10.36, 4.73, 2.03], "Al3": [6.08, 9.12, 5.41], "Al4": [9.08, 7.19, 0.72], "Al5": [10.92, 10.19, 6.19], "Al6": [1.1, 4.56, 4.69], "Al7": [6.62, 8.23, 0.24], "Al8": [9.06, 8.56, 5.36], "Al9": [1.17, 6.33, 0.69], "Al10": [4.14, 3.89, 6.07], "Al11": [7.08, 5.2, 1.77], "Al12": [8.58, 2.74, 2.85], "Al13": [2.58, 0.48, 10.49], "Al14": [9.51, 4.34, 10.03], "Al15": [2.22, 7.5, 3.26], "Al16": [2.49, 2.92, 2.47], "Al17": [5.13, 1.25, 6.06], "Al18": [7.21, 7.86, 8.08], "Al19": [0.53, 5.56, 7.91], "Al20": [8.42, 10.6, 7.16], "Al21": [1.73, 3.21, 9.79], "Al22": [7.7, 0.56, 4.2], "Al23": [4.94, 3.39, 0.65], "Al24": [4.23, 6.46, 1.15], "Al25": [4.42, 6.78, 4.52], "Al26": [8.57, 10.39, 1.24], "Al27": [3.4, 0.84, 7.99], "Al28": [3.11, 9.39, 5.75], "Al29": [7.22, 7.48, 3.51], "Al30": [3.38, 5.25, 9.05], "Al31": [4.31, 8.61, 8.99], "Al32": [5.32, 0.55, 1.58], "Al33": [9.28, 2.84, 5.79], "Al34": [1.35, 7.0, 5.89], "Al35": [0.6, 8.96, 0.97], "Al36": [8.89, 1.88, 8.99], "Al37": [0.77, 8.59, 8.83], "Al38": [8.07, 4.79, 7.88], "Al39": [5.87, 0.5, 9.29], "Al40": [1.98, 2.05, 5.36], "Al41": [5.67, 2.74, 3.42], "Al42": [5.21, 6.2, 7.2], "Al43": [8.29, 5.3, 4.63], "O44": [8.32, 8.74, 7.01], "O45": [2.55, 9.13, 3.89], "O46": [5.61, 7.96, 4.1], "O47": [4.9, 7.86, 0.37], "O48": [7.68, 9.16, 4.2], "O49": [2.32, 1.61, 3.64], "O50": [1.3, 4.11, 2.92], "O51": [4.42, 4.56, 7.69], "O52": [2.65, 3.84, 5.13], "O53": [8.09, 3.51, 9.12], "O54": [4.93, 5.49, 5.53], "O55": [3.56, 0.18, 1.6], "O56": [6.92, 5.65, 3.52], "O57": [7.93, 7.68, 9.81], "O58": [6.89, 6.04, 7.9], "O59": [4.64, 10.19, 5.4], "O60": [0.76, 0.08, 1.77], "O61": [8.58, 7.0, 4.72], "O62": [9.1, 1.82, 7.19], "O63": [3.36, 1.94, 6.51], "O64": [9.35, 4.43, 3.54], "O65": [6.83, 9.94, 0.89], "O66": [7.57, 0.63, 8.7], "O67": [8.4, 4.39, 6.17], "O68": [5.33, 2.82, 5.15], "O69": [6.1, 9.01, 8.99], "O70": [10.71, 7.76, 10.08], "O71": [4.14, 6.87, 8.51], "O72": [3.13, 7.54, 5.64], "O73": [3.75, 6.57, 2.88], "O74": [10.49, 2.8, 9.6], "O75": [10.85, 8.54, 5.49], "O76": [1.85, 2.16, 0.93], "O77": [9.48, 8.92, 1.32], "O78": [8.15, 2.31, 4.53], "O79": [1.4, 6.33, 4.22], "O80": [1.78, 4.55, 8.55], "O81": [2.77, 6.14, 10.64], "O82": [0.5, 5.4, 6.19], "O83": [0.35, 2.83, 5.37], "O84": [1.73, 7.82, 1.67], "O85": [5.88, 7.9, 6.69], "O86": [1.59, 0.27, 5.76], "O87": [7.36, 7.29, 1.71], "O88": [10.36, 6.49, 1.81], "O89": [0.6, 4.6, 0.35], "O90": [8.48, 0.91, 2.59], "O91": [5.16, 1.19, 7.84], "O92": [9.6, 5.42, 8.55], "O93": [9.32, 0.88, 0.03], "O94": [9.36, 10.47, 5.44], "O95": [4.26, 3.12, 2.33], "O96": [1.21, 7.22, 7.77], "O97": [6.96, 3.41, 2.33], "O98": [9.81, 3.02, 1.61], "O99": [6.74, 0.37, 5.86], "O100": [2.28, 1.61, 9.1], "O101": [5.49, 5.13, 0.93], "O102": [5.94, 1.0, 3.18], "O103": [5.6, 1.76, 0.26], "O104": [8.56, 5.19, 0.74], "O105": [3.3, 9.5, 7.62], "O106": [3.5, 3.78, 10.14], "O107": [4.25, 10.33, 9.73], "O108": [1.6, 9.6, 10.1], "O109": [10.49, 9.99, 7.86], "Co110": [2.23, 0.08, 2.8]}}, "gap_in_hse06_ev": 5.55, "gap_in_r2scan_ev": 4.45, "levels": [{"charges": "+1/0", "above_valence_edge_in_hse06_ev": 0.81, "below_conduction_edge_in_hse06_ev": 4.74, "above_valence_edge_in_r2scan_ev": -0.15, "notes_on_hse06": ["Here a carrier lies mainly on the film's atoms beyond the defect's first neighbours at charge +1, in a trap that the film has anyway or that the defect made."]}, {"charges": "0/−1", "above_valence_edge_in_hse06_ev": 2.1, "below_conduction_edge_in_hse06_ev": 3.46, "above_valence_edge_in_r2scan_ev": 1.63}, {"charges": "−1/−2", "above_valence_edge_in_hse06_ev": 5.75, "below_conduction_edge_in_hse06_ev": -0.2, "above_valence_edge_in_r2scan_ev": 4.59, "notes_on_hse06": ["Here it lies above the conduction edge, so charge −2 is at best metastable."]}], "vertical_levels": [{"from_charge": "0", "to_charge": "−1", "above_valence_edge_in_hse06_ev": 3.42, "below_conduction_edge_in_hse06_ev": 2.13}, {"from_charge": "−1", "to_charge": "0", "above_valence_edge_in_hse06_ev": 0.72, "below_conduction_edge_in_hse06_ev": 4.84}, {"from_charge": "−2", "to_charge": "−1", "above_valence_edge_in_hse06_ev": 3.9, "below_conduction_edge_in_hse06_ev": 1.66}], "u_by_charge_in_hse06_ev": {"−1": 3.65}, "states_in_hse06": [{"charge": "+1", "unpaired_electrons": 5, "carriers": "some trapped elsewhere in the film", "lowest_of_the_charges_tried_at_fermi_levels": "below 0.81 eV", "formation_energy_in_r2scan_ev": 5.98, "correction_included_in_hse06_ev": 0.31, "bonds_of_the_added_Co": "O at 1.73, O at 1.79, O at 1.88, O at 2.02 Å", "atoms_with_most_spin": [{"atom": "Co110", "spin": 3.16}, {"atom": "O88", "spin": 0.74, "from_the_added_atom_angstrom": 5.4, "bonds": "Al at 1.83, Al at 1.84 Å"}, {"atom": "O45", "spin": 0.31, "from_the_added_atom_angstrom": 1.7, "bonds": "Co at 1.73, Al at 1.76, Al at 2.21 Å"}, {"atom": "O104", "spin": 0.23, "from_the_added_atom_angstrom": 6.9, "bonds": "Al at 1.81, Al at 1.88, Al at 2.05 Å"}], "other_minima": [{"uncorrected_energy_over_this_in_hse06_ev": 0.0, "unpaired_electrons": 3}, {"uncorrected_energy_over_this_in_hse06_ev": 0.82, "unpaired_electrons": 5, "carriers": "on or beside the defect"}], "unpaired_electrons_tried_in_either_method": [1, 3, 5], "starts": {"HSE06": 3, "r²SCAN": 21}, "largest_force_ev_per_angstrom": 0.012, "relaxed_positions_of_atoms_that_moved_over_0.15_angstrom": {"Al9": [1.29, 6.3, 0.45], "Al13": [2.55, 0.22, 10.57], "Al15": [2.16, 7.35, 3.23], "Al21": [1.88, 3.09, 9.76], "Al35": [0.65, 8.87, 0.86], "Al37": [0.86, 8.47, 8.76], "O45": [2.46, 8.99, 3.77], "O60": [1.02, 0.08, 1.33], "O76": [1.83, 2.42, 0.98], "O84": [1.43, 7.54, 1.71], "O88": [9.85, 6.48, 2.07], "O89": [0.48, 4.77, 0.51], "O100": [2.2, 1.41, 9.23], "O106": [3.62, 3.7, 10.03], "O108": [1.88, 9.16, 10.06], "O109": [10.67, 9.97, 7.91]}}, {"charge": "0", "unpaired_electrons": 4, "carriers": "on or beside the defect", "lowest_of_the_charges_tried_at_fermi_levels": "above 0.81 eV and below 2.10 eV", "formation_energy_in_r2scan_ev": 5.83, "bonds_of_the_added_Co": "O at 1.75, O at 1.79, O at 1.88, O at 2.00 Å", "atoms_with_most_spin": [{"atom": "Co110", "spin": 3.16}, {"atom": "O45", "spin": 0.29, "from_the_added_atom_angstrom": 1.7, "bonds": "Co at 1.75, Al at 1.78, Al at 2.06 Å"}, {"atom": "O49", "spin": 0.21, "from_the_added_atom_angstrom": 1.8, "bonds": "Al at 1.76, Co at 1.79, Al at 1.82 Å"}, {"atom": "O55", "spin": 0.16, "from_the_added_atom_angstrom": 1.9, "bonds": "Al at 1.78, Al at 1.84, Co at 1.88 Å"}], "unpaired_electrons_tried_in_either_method": [0, 2, 4], "starts": {"HSE06": 2, "r²SCAN": 13}, "largest_force_ev_per_angstrom": 0.008, "relaxed_positions_of_atoms_that_moved_over_0.15_angstrom": {"Al13": [2.54, 0.32, 10.56], "Al35": [0.67, 8.9, 0.83], "O60": [0.99, 0.1, 1.38], "O76": [1.83, 2.35, 0.97], "O100": [2.23, 1.51, 9.21], "O108": [1.8, 9.33, 9.98]}}, {"charge": "−1", "unpaired_electrons": 3, "carriers": "on or beside the defect", "lowest_of_the_charges_tried_at_fermi_levels": "above 2.10 eV", "formation_energy_in_r2scan_ev": 7.46, "correction_included_in_hse06_ev": 0.17, "bonds_of_the_added_Co": "O at 1.86, O at 1.90, O at 1.91, O at 2.19 Å", "atoms_with_most_spin": [{"atom": "Co110", "spin": 2.71}], "unpaired_electrons_tried_in_either_method": [1, 3], "starts": {"HSE06": 1, "r²SCAN": 14}, "largest_force_ev_per_angstrom": 0.03, "relaxed_positions_of_atoms_that_moved_over_0.15_angstrom": {"Al1": [0.13, 1.63, 0.7], "Al13": [2.6, 0.21, 10.51], "Al31": [4.13, 8.62, 9.13], "Al35": [0.6, 8.82, 0.89], "Al37": [1.09, 8.45, 8.77], "O45": [2.48, 9.01, 4.0], "O55": [3.7, 0.21, 1.5], "O60": [1.01, 0.03, 1.01], "O76": [1.8, 2.38, 0.97], "O96": [1.34, 7.04, 7.76], "O100": [2.21, 1.44, 9.18], "O108": [2.36, 9.01, 9.88], "O109": [10.8, 9.94, 8.0]}}, {"charge": "−2", "unpaired_electrons": 2, "carriers": "on or beside the defect", "formation_energy_in_r2scan_ev": 12.06, "correction_included_in_hse06_ev": 0.77, "bonds_of_the_added_Co": "O at 1.86, O at 1.95, O at 2.00 Å", "atoms_with_most_spin": [{"atom": "Co110", "spin": 2.22}, {"atom": "Al35", "spin": -0.15, "from_the_added_atom_angstrom": 2.9, "bonds": "O at 1.75, O at 1.75, O at 1.76, O at 1.95 Å"}], "unpaired_electrons_tried_in_either_method": [0, 2, 4], "starts": {"HSE06": 2, "r²SCAN": 14}, "largest_force_ev_per_angstrom": 0.013, "relaxed_positions_of_atoms_that_moved_over_0.15_angstrom": {"Al1": [0.07, 1.65, 0.64], "Al13": [2.54, 0.17, 10.46], "Al21": [1.85, 3.09, 9.73], "Al31": [4.12, 8.63, 9.1], "Al35": [0.54, 8.9, 1.2], "Al37": [1.0, 8.48, 8.88], "O45": [2.68, 8.87, 4.07], "O60": [0.89, 0.05, 0.61], "O70": [10.75, 7.91, 10.18], "O72": [3.22, 7.4, 5.85], "O76": [1.74, 2.4, 0.92], "O89": [0.47, 4.73, 0.33], "O93": [9.1, 1.1, 0.06], "O96": [1.25, 7.07, 7.84], "O100": [2.22, 1.45, 9.12], "O105": [3.46, 9.55, 7.53], "O106": [3.59, 3.7, 10.01], "O107": [4.36, 10.44, 9.7], "O108": [2.43, 8.95, 9.79], "O109": [10.77, 9.94, 7.98], "Co110": [2.16, -0.11, 2.88]}}]}